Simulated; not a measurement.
{"formula": "Na4LiNp3N8", "space_group": "R-3m", "property": "effective masses", "method": {"name": "r²SCAN without spin–orbit coupling or phonons, as the bare bands' conductivity masses, averaged over each edge's carriers at 300 K", "program": "The DFT code and BoltzTraP2 26.3.1"}, "notes": ["A carrier's mass is the harmonic mean over directions.", "The distance to the next band is the least at one k-point, among the states within 0.1 eV of the edge.", "The masses are averaged over magnetic domains.", "The moments are held in their order, which a real crystal may have lost at 300 K. Another order, even of nearly the same energy, can halve or double a heavy mass.", "Values are capped at 50 mₑ. A heavier mass is only rough, and the interpolation's noise can make it far too light.", "The calculated cell is nearly 8 copies of a smaller one. That folds the bands, so the next band can be the same one, brought from another wavevector.", "In reality an actinide's 5f bands are much changed by spin–orbit coupling and by correlation, which are left out, so the figures for any edge that is made of them are only a rough guide.", "The remaining notes are on the crystal's structure and ground state.", "A partly filled 5f shell has several states in r²SCAN, and a calculation can end in one that is up to 0.1 eV per atom above the lowest, with another gap and another ranking of the magnetic orders.", "The ground state's moments on neptunium are the spins alone, without the orbital moments that spin–orbit coupling brings. The real moments on neptunium, and their order, may be quite different, or they may vanish.", "r²SCAN puts the filled 5f levels of neptunium too high and the empty ones too low, so the real gap may be much wider than r²SCAN's.", "With spin–orbit coupling a gap in r²SCAN is usually too narrow, so it needn't be nearer the real one than the gap without.", "r²SCAN can choose the wrong magnetic order, or give one to a crystal that really has none."], "caution": "Some of these results are doubtful; see the notes after them.", "values": {"electron_mass_mₑ": "over 50", "electron_masses_by_direction_mₑ": {"in the ab plane": 44, "along c": "over 50"}, "electron_density_of_states_mass_mₑ": 30, "effective_density_of_conduction_states_at_300_K_per_cm3": 4.1e+21, "distance_to_the_next_conduction_band_of_its_spin_eV": 0.0, "hole_mass_mₑ": 3.1, "hole_masses_by_direction_mₑ": {"in the ab plane": 2.4, "along c": 6.6}, "hole_density_of_states_mass_mₑ": 3.1, "effective_density_of_valence_states_at_300_K_per_cm3": 1.3e+20, "distance_to_the_next_valence_band_of_its_spin_eV": 0.04}, "structure": {"cell": {"a": 6.803, "c": 16.595}, "sites": [["Na", "3a", 0, 0, 0], ["Na", "9e", 0.5, 0, 0], ["Li", "3b", 0, 0, 0.5], ["Np", "9d", 0.5, 0, 0.5], ["N", "6c", 0, 0, 0.2323], ["N", "18h", 0.1475, 0.8525, 0.1057]], "relaxed_in": "r²SCAN", "starting_structure": "a calculated one from the Alexandria database"}, "ground_state": {"method": "r²SCAN", "program": "dft", "energy_above_hull_meV_per_atom": 78, "magnetic_order": "antiferromagnetic"}, "notes_on_the_results": {"notes": ["Electrons: 44.3 mₑ in the ab plane and 940 along c, with a harmonic mean of 65. Their density-of-states mass, with all bands and valleys, is 30.0 mₑ. At the edge's own wavevector, the next band of its spin lies 0.01 eV higher. Among the states within 0.1 eV of the edge, that vertical distance falls to zero.", "The gap of these bands, 0.91 eV, is well under HSE06's, 1.86, so their edges may be other states than the real ones, or have other shapes.", "The remaining notes are on the crystal's structure and ground state.", "In its magnetic order, a distortion strains the crystal by up to 2.6% and shifts atoms by up to 0.10 Å, which is averaged out in the structure that is given."], "on_the_method": {"known_error": "We have no test on magnets or on bands as narrow as its electrons' and holes', whose masses depend strongly on the functional, and whose real carriers often hop as small polarons."}}, "run_times": {"this_property": ["r²SCAN single point with band energies, 6 runs (32 atoms, 108 k-points, spin-polarised): from 1.9 min (bands at 39 k-points) to 11 min (bands at 320 k-points) on 16 vCPUs (Intel Xeon), summing to 33 min.", "BoltzTraP2, band interpolation and Boltzmann transport (32 atoms, 32 bands, 529 irreducible k-points): 31 s on 4 vCPUs (AMD EPYC).", "Together these used 8.9 vCPU-hours."]}}